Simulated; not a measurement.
{"formula": "Sc6Ru7Al16", "space_group": "Fm-3m", "property": "orbital make-up of the electronic states", "method": {"name": "r²SCAN, with Löwdin's projections of the states", "program": "our DFT code", "known_error": "In our tests on 61 crystals, our DFT code and VASP agreed within 0.05 eV on a centre and 1 point on a share nine times in ten, but another choice of orbitals often changes a share by 10 to 60% of itself, and typically moves a centre by 0.1 eV, or by 0.3 for an early metal's d and 0.7 for a metal's p."}, "notes": ["Our DFT code projects the states on free atoms' orbitals, made orthogonal by Löwdin's method, and our own script averages over energy, so counts and shares are approximate.", "A shell's centre is the mean energy of the middle 80% of its filled states, over all its element's atoms, and its marks are the means around their 10% and 90% points. Its count includes its share of the bonds, so a formally empty shell has one too.", "Energies are from the Fermi level, and states are counted down to −12 eV, or −17 for Sc 3d and Al 3p. A shell may have gaps between its marks, so its centre is a mean and needn't be a level. Weight in a distant band can pull a mark far out, and the centre too.", "Densities of states are of both spins, and are converged to about 5%, except beside narrow peaks and in dips. Those at the Fermi level are averaged over about 0.1 eV, so beside a steep edge they take in its tail.", "The rest of the states lies in shells that aren't named, such as most elements' outer s, or in no orbital, as between the atoms. Most metals' empty p shells aren't projected on, so their neighbours' counts and shares take in part of that weight.", "The d shell of Sc is wide enough to take in part of the neighbours' states, so its weight in the filled states and at the Fermi level can be too high."], "structure": {"cell": {"a": 12.315}, "sites": [["Sc", "24e", 0.289, 0, 0], ["Ru", "4a", 0, 0, 0], ["Ru", "24d", 0, 0.25, 0.25], ["Al", "32f", 0.1205, 0.1205, 0.1205], ["Al", "32f", 0.3351, 0.3351, 0.3351]], "relaxed_in": "r²SCAN", "starting_structure": "a calculated one from the Materials Project"}, "values": {"filled_shells": {"Sc 3d": {"electrons_per_atom": 1.8, "centre_eV": -1.75, "lower_mark_eV": -5.0, "upper_mark_eV": -0.2}, "Ru 4d": {"electrons_per_atom": 7.7, "centre_eV": -2.39, "lower_mark_eV": -4.6, "upper_mark_eV": -0.9}, "Al 3p": {"electrons_per_atom": 2.2, "centre_eV": -3.45, "lower_mark_eV": -7.3, "upper_mark_eV": -0.6}}, "states_at_the_fermi_level_per_eV_per_atom": 0.58, "mean_states_per_eV_per_atom_in_ranges_from_the_fermi_level": {"−1.5 to 0 eV": 0.6, "−0.3 to 0 eV": 0.66, "0 to 0.3 eV": 0.42, "0 to 1.5 eV": 0.52}, "shares_at_the_fermi_level_percent": {"Al 3p": 34, "Sc 3d": 32, "Ru 4d": 26, "the rest": 8}, "states_at_the_fermi_level_per_eV_per_atom_of_its_element": {"Sc 3d": 0.9, "Ru 4d": 0.64, "Al 3p": 0.36}}, "ground_state": {"method": "r²SCAN", "program": "our DFT code", "energy_above_hull_meV_per_atom": 11, "magnetic_order": "none"}, "notes_on_the_results": {"notes": ["Within 1.5 eV of the Fermi level the density of states, per eV and atom and averaged over about 0.1 eV, is highest (1.14) at +0.95 eV. It stays above half of that from +0.78 to +1.08 eV. Within 1.5 eV of the Fermi level it is lowest (0.17) at the upper end of that range."]}, "run_times": {"this_property": ["Our DFT code, r²SCAN single point with density of states (29 atoms, 5×5×5 k-mesh, 10×10×10 k-mesh for the density of states): 35 s on 16 vCPUs (Intel Xeon)."]}}